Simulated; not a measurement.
{"formula": "Na2Ta4O11", "space_group": "R-3c", "property": "each d shell's own U and V, and the gap and moments with them", "method": {"name": "linear response for U and V, starting from the crystal as relaxed in r²SCAN", "program": "dft", "settings": {"element": "Ta"}, "run_in": "PBEsol+U+V", "as_run": ["The DFT code calculated U and V by linear response in PBEsol, without spin and with no atom moved, and repeated that until they were self-consistent."], "by_quantity": ["band gap: PBEsol with its own U and V"], "in_general": "U, the repulsion within a d shell, and V, that with the ligands' p shells, come from their occupations' response to shifted levels, self-consistently in PBEsol, on the ground state's structure and magnetic order. A U belongs to its functional and orbitals, here the 2+ ions'. Gaps missed measured ones by 0.7 eV on average. A 3d oxide's valence top can be falsely O p, as in LiCoO₂. The DFT code calculates the states, their responses and each U and V. Our own scripts take means, gaps and orbitals' shares from its outputs, and the middle of any V that it gives only as a range.", "caveats": ["U and V are calculated, but the orbitals on which they act were chosen here partly for giving gaps nearer to some measured ones, perhaps including this crystal's."]}, "notes": ["The DFT code calculated U and V by linear response in PBEsol, without spin and with no atom moved, and repeated that until they were self-consistent."], "values": {"mean_U_by_linear_response_in_eV": 3.8, "mean_V_to_the_ligands_by_linear_response_in_eV": 1.06, "band_gap_by_PBEsol+U+V_in_eV": 4.29, "largest_moment_of_an_atom_by_PBEsol+U+V_in_μB": 0, "d_share_of_the_valence-band_top_by_PBEsol+U+V_in_%": 1}, "structure": {"cell": {"a": 6.212, "c": 36.685}, "sites": [["Na", "12c", 0, 0, 0.1655], ["Ta", "6b", 0, 0, 0], ["Ta", "18e", 0.3633, 0, 0.25], ["O", "12c", 0, 0, 0.0939], ["O", "18e", 0.752, 0, 0.25], ["O", "36f", 0.0319, 0.2775, 0.5307]], "relaxed_in": "r²SCAN", "starting_structure": "a measured one from the Crystallography Open Database"}, "notes_on_the_results": {"notes": ["U: Ta1 3.89 and Ta2 3.77 eV. V: Ta–O 1.17 eV at 1.96 Å and 0.69 eV at 2.41 Å, with 0.97 to 1.20 eV at lengths between.", "Raising the d levels of one Ta atom drives electrons out of its shell at 0.333 per eV with the potential held, and at 0.163 once the other electrons have responded. U is roughly the difference of those two rates' reciprocals.", "Occupations of the natural d orbitals, out of 1: Ta1, 2.63 electrons, 0.33 × 2, 0.23 × 2, 0.21 of each spin; Ta2, 2.64 electrons, 0.33, 0.30, 0.23 × 3 of each spin.", "Band gap: U and V give 4.29 eV, the same U alone gives 4.03 eV, and plain PBEsol gives 3.51 eV.", "Within 0.3 eV of the k-mesh's band edges, the valence band is 98% O p, and the conduction band 86% Ta d and 12% O p. Here d is counted on the 2+ ions' orbitals."]}, "run_times": {"this_calculation": ["PBEsol+U+V self-consistent Hubbard parameters by DFPT with ground states and bands (34 atoms, 4 k-points, 4-point q-mesh): 4.2 min on 32 vCPUs (AMD EPYC)."]}}